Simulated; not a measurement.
{"formula": "TiNi3", "space_group": "P6_3/mmc", "property": "relaxed structure and ground state", "method": {"name": "vdW-DF2", "program": "VASP 6.6.1", "in_general": "The crystal is relaxed with density functional theory in VASP, a plane-wave PAW code, using vdW-DF2, a nonlocal van der Waals functional, with spin. DFT starts from a learned potential's guess (PET-MAD or PET-OMat) where that lies near the starting structure, and from the starting structure too where the guess goes far. A few collinear magnetic orders are tried wherever a moment survives, and the relaxation keeps the starting symmetry unless such an order lowers it. All this is at 0 K, for perfectly ordered crystals, without zero-point energy, spin–orbit coupling or a Hubbard U. VASP gives the energies, forces and stresses, and our own optimiser moves the atoms and the cell, with the stress corrected for the finite cutoff."}, "values": {"volume_Å3_per_atom": 12.58, "density_g_per_cm3": 7.39, "formation_energy_eV_per_atom": -0.478, "band_gap_eV": 0.0, "magnetic_order": "none"}, "structure": {"cell": {"a": 5.222, "c": 8.524}, "sites": [["Ti", "2a", 0, 0, 0], ["Ti", "2c", "1/3", "2/3", 0.25], ["Ni", "6g", 0.5, 0, 0], ["Ni", "6h", 0.8291, 0.6582, 0.25]], "relaxed_in": "vdW-DF2", "starting_structure": "a measured one from the Crystallography Open Database", "before_relaxation": {"space_group": "P6_3/mmc", "cell": {"a": 5.096, "c": 8.304}, "sites": [["Ti", "2a", 0, 0, 0], ["Ti", "2c", "1/3", "2/3", 0.25], ["Ni", "6g", 0.5, 0, 0], ["Ni", "6h", 0.8334, 0.6668, 0.25]]}}, "measured": ["Measured at an unlisted temperature: a = 5.096 Å and c = 8.304 Å (Zeitschrift für Kristallographie 101, 78, 1939; COD 1010452). Cells that old were often given in kX units, and so may be 0.2% too short. The relaxed volume is 7.8% larger. In the measured cell, the relaxed fractional coordinates put every atom within 0.04 Å of its measured place."], "notes_on_the_results": {"notes": ["Relaxed TiNi₃: space group P6_3/mmc, 16 atoms in the primitive cell, 12.58 Å³ per atom, 7.39 g/cm³", "Neighbours: Ti1 has 12 Ni (6 at 2.61 and 6 at 2.63 Å) [cuboctahedron]. Ti2 has 12 Ni at 2.61 Å [anticuboctahedron]. Ni1 has 8 Ni (4 at 2.60 and 4 at 2.61 Å) and 4 Ti at 2.61 Å [cuboctahedron]. Ni2 has 8 Ni (2 at 2.54, 4 at 2.60 and 2 at 2.68 Å) and 4 Ti (2 at 2.61 and 2 at 2.63 Å) [anticuboctahedron]. The shortest Ti–Ti distance is 3.69 Å.", "Formation energy: −0.478 eV per atom, from hcp Ti (space group P6_3/mmc) and ferromagnetic fcc Ni (space group Fm-3m).", "Magnetism: no moments. No lower state came from starting with parallel spins.", "Band gap (vdW-DF2): none, as the valence and conduction bands overlap, by at least 0.66 eV. The density of states at the Fermi level, averaged over about 0.1 eV, is 0.25 per eV per atom."]}, "run_times": {"this_calculation": ["VASP, vdW-DF2 single point, 5 runs (16 atoms): from 2.3 min (144 k-points, light settings) to 5.6 min (144 k-points, spin-polarised, light settings) on 32 vCPUs, summing to 21 min.", "The learned potential PET-OMat, finite-difference Hessian to precondition DFT's relaxation, 2 runs (16 atoms): 10 to 14 s each on 4 vCPUs.", "VASP, vdW-DF2 relaxation, 2 runs (16 atoms): 17 min (144 k-points, 5 steps) and 17 min (320 k-points, 3 steps) on 32 vCPUs.", "VASP, vdW-DF2 single point with band energies (16 atoms, 320 k-points, bands at 279 k-points): 24 min on 32 vCPUs (Intel Xeon).", "Together these used 42 vCPU-hours."]}}